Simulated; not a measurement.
{"film": "amorphous SnO₂", "defect": "one added H", "series": "Added H atoms in amorphous SnO₂, from site to site", "method": "Plane-wave PAW DFT in our DFT code, at the one k-point (¼, ¼, ¼) and at the film's own fixed lattice. r²SCAN found the structures, with the middle of a smooth cutoff at 330 eV in the searches and then at 540 eV. HSE06, DD-PBE0 and HISS are single points at those structures, at 510 eV. DD-PBE0 has 1/ε∞ = 0.259 of exact exchange, by the film's calculated ε∞, and HISS is a double range-separated hybrid. An even number of electrons was relaxed without spin, and then tested for a lower magnetic state in r²SCAN, but in the hybrids only at saddles with a narrow gap. \"HSE06, relaxed\" is no single point, but has each structure converged again in HSE06. At each charge DFT relaxed starting structures about the site, and for a full shell that stayed there a learned potential proposed more. The lowest form at the site was taken, which needn't be the lowest in the cell. Where hops were searched, it then settled, step by step, into any lower minimum that it reaches with its electrons kept, either over less than 0.2 eV or, if that minimum is no hop away, by a way no higher than its lowest hop. Values are for the settled form unless they say otherwise. H was searched throughout one sphere, of radius 3.5 Å about an O, so its forms lie at different places. At +1 it's a hydroxyl. At −1 it was searched as H⁻ on metal, and separately as a hydroxyl beside two electrons that metals trap within 4.2 Å of the H, and a level takes the lower of those in each method unless it says otherwise. That second search mostly began by drawing two metals together as the O between them made way, or by making room for a lone pair on any Sn, Sb or Ge. It had no learned potential, hops or settling, so how fast its form arises is unknown, and charge 0 wasn't started from it. A hop moves an O or H by over 1.5 Å to another site, or changes what an H is bonded to. It keeps any trapped electrons at every minimum and saddle on its way, and in r²SCAN has a barrier back of at least 0.15 eV. Its barrier is r²SCAN's highest saddle over the start, with no zero-point energy or correction for images. Where it has several, those within 0.1 eV of that one were tested too, and some lower ones, as where its prefactor is large. Its rate adds the waiting time over any of them that lengthens the wait by a quarter or more in some method. An untested one may still be the slowest. A rate is along that one way, and counts no time in any minimum but the start. A hop's end may fall further. A single hop may be undone, so these aren't the activation energies of diffusion. Climbing-image nudged elastic bands (NEBs) ran towards the likeliest neighbouring minima. A saddle was sought at each hump, and any that converged was relaxed down both sides, until saddles, or NEBs with no hump, joined the two ends, or a few rounds had run. The lowest hops found are given, with each sort of end in turn. Rates are from harmonic transition-state theory with quantum modes and no thermal expansion, times Skodje and Truhlar's tunnelling factor for a parabolic barrier. A prefactor is one saddle's rate divided by exp(−barrier/kT), so it includes the zero-point energy, which the barrier leaves out. Every method's rate has r²SCAN's prefactor, in which any other mode within 15 cm⁻¹ of zero counts as 15. The modes are the whole cell's, at the lower cutoff. Structures and charges are r²SCAN's. A metal counts as bonded to O and to H within 2.6 and 2.35 Å for Sn. A bond to O is broken or made if it passes that by 0.15 Å on both sides. Coordinates are in Å from the O, the vacant site, the H or the middle of two H.", "film's_making": "The film is modelled by 6 cubic and periodic cells of 156 atoms, with no surface and no hydrogen of their own. They're fully oxidised (Sn at +4), so no cation dopes them, and they have no carriers. A learned potential cooled each from a melt, at 30 K/ps from 1,900 to 700 K, at no pressure. r²SCAN relaxed the cells to zero pressure, though a cube keeps a shear stress, mostly of 1 to 2 GPa, and aged them: it put a vacancy (neutral, and +2) or a proton at each O, or a hydride beside each metal atom, relaxed, undid that and relaxed again, and kept forms that were over 0.04 eV lower with no O–O or metal–metal bond. A wider search can still find lower ones. A sputtered or ALD film isn't made so, and its structure may differ.", "known_errors": "A random sample of defects was repeated, across some tens of amorphous oxides of In or Sn with various other cations. At the same structures, 55 r²SCAN barriers differed in VASP by 0.04 eV (root mean square; 5% of their mean). Against the RPA at the same structures, 227 barriers differed by 14% of their mean in r²SCAN, 8% in HSE06, 7% in DD-PBE0 and 18% in HISS (root mean squares). On average r²SCAN's were 7% lower, and HISS's 7% higher. The following tests are of the same methods in amorphous In–Ga–Zn oxides, and not in this film. At 34 sites r²SCAN's search was repeated with twice the effort and another seed. Of their 50 lowest barriers, 37 stayed within 0.05 eV. The rest moved by a median of 24%, and three several-fold, mostly as the defect began in another form. At the full cutoff and with opposite finite differences, 12 hops' r²SCAN prefactors moved by 0.08 of a decade (root mean square; 20%), but the harmonic approximation itself wasn't tested. Converged again in cells eight times as large, in r²SCAN at the lower cutoff, 61 barriers moved by 0.10 eV (root mean square; 12% of their mean), and most where the defect rearranges the film widely. Nine more had saddles whose filled level lay over r²SCAN's conduction edge or within 0.3 eV of it, and at least four of those ionised. Even with their electrons kept at the defect, the nine fell by 25% on average (17% in HSE06 at those structures), and two by over 75%. ", "lab_check": "Nothing that this method gives for defects in this film has been checked against measurements. Against six measured amorphous oxides with Sn or Mg, HSE06's gaps were on average 31% too narrow, and HISS's and DD-PBE0's 12 and 15% off (root mean squares). What follows is of the same method in oxides of In, Ga and Zn alone. We found no measurement of single hops in a film, or of H⁻'s, so only H⁺'s long-range diffusion was tested. For H⁺ in crystalline In₂O₃, HSE06's diffusivity at 450 °C was 6 times the measured one, within our bar of 30 times, but its activation energy was 44% (0.21 eV) too high, which misses our bar of 25%. In amorphous InGaZnO₄, HSE06's diffusivity (a geometric mean of eight cells) was off from four measured ones by a factor of 12 (from the logarithms' root mean square), within the bar of 30, being about 12 times too low at 100 °C and 19 times too high at 400. Its activation energy was 54% (0.44 eV) over the slope through those four, which misses the bar of 25%, and the other methods' were 46 to 68% over. The search was widened after the first comparison, in which HSE06 had a factor of 14 and 61%. The four are from one study, by way of a later paper's figure, of films rich in H whose ratio we took to be 1:1:1, and don't lie on one line: deuterium's slope up to 200 °C is 0.89 eV, and H's from 300 °C is 1.29. In crystalline ZnO, where we set no bar as measured slopes disagree, HSE06's diffusivity at 300 °C was about 85 times two measured ones, which traps may lower. Models of films' anneals and transistors' drift that were built on like calculations have missed their tests against measurements.", "cell": {"atoms": "Sn52 O104", "side_Å": 12.57, "film's_density_g/cm³": 6.41}, "site": "cell 5, site 112, an O that was chosen at random, apart from its cell's others", "charges": [{"charge": "+1", "start": {"hydrogen_is": "a hydroxyl", "hydrogen": [{"nearest_O_Å": 0.983, "next_O_Å": 1.77, "between_those_O_Å": 2.64, "nearest_O's_metals": "Sn at 2.04 Å (6 O), Sn at 2.05 Å (5 O)", "Bader_charge_e": 0.64}]}, "search": "19 relaxations at neighbouring places, 42 NEBs and 36 saddles", "hops": [{"hop": "the proton moves to another O", "saddles_on_the_way": 3, "at_the_highest": "a rearrangement on the way", "H_moves_Å": [1.72], "film's_change": {"furthest_move": "O by 1.52 Å", "move_over_0.5_Å": "8 O and 5 Sn", "bonds_broken": "4 Sn–O", "bonds_made": "7 Sn–O"}, "saddle": {"its_unstable_mode_moves_most": "Sn", "hydrogen": [{"nearest_O_Å": 0.986, "next_O_Å": 1.75, "between_those_O_Å": 2.64, "nearest_O's_metals": "Sn at 2.04 Å (6 O), Sn at 2.05 Å (5 O)", "Bader_charge_e": 0.64}], "moving_O's_metals": "Sn at 2.04 Å (6 O), Sn at 2.25 Å (7 O), Sn at 2.28 Å (6 O)", "atoms_within_3.5_Å_of_the_moving_O_xyz": "O 0.00 0.00 0.00; Sn -0.05 -0.87 1.85; Sn -1.95 0.98 0.53; Sn 2.18 0.63 0.15; O -2.05 -0.94 1.31; O -0.74 1.12 2.30; O -1.04 2.27 -0.98; O 1.77 0.56 -1.94; O 1.86 -0.20 2.06; Sn -1.64 -1.16 -2.10; O 2.59 -1.32 -0.28; O -0.10 -2.24 -1.89; O 1.65 2.40 0.81; O -2.78 0.23 -1.24; Sn 0.22 1.91 -2.51; Sn 1.82 -1.66 -2.17; O -0.70 0.18 -3.32; O 0.09 -2.87 1.87", "imaginary_wavenumber_cm⁻¹": 66}, "end": {"hydrogen_is": "a hydroxyl", "hydrogen": [{"nearest_O_Å": 1.009, "next_O_Å": 1.63, "between_those_O_Å": 2.62, "nearest_O's_metals": "Sn at 2.06 Å (6 O), Sn at 2.16 Å (5 O)", "Bader_charge_e": 0.63}]}, "end_over_the_start_eV": {"r²SCAN": 0.34, "HSE06": 0.42, "DD-PBE0": 0.42, "HISS": 0.49, "HSE06, relaxed": 0.43}, "barrier_eV": {"r²SCAN": 0.5, "HSE06": 0.58, "DD-PBE0": 0.59, "HISS": 0.71, "HSE06, relaxed": 0.58}, "barrier's_range_across_methods": {"eV": 0.21, "percent_of_their_mean": 35}, "zero-point_change_eV": -0.03, "rates": {"100 °C": {"prefactor_THz": 11.0, "log10_of_the_rate_per_second": {"r²SCAN": 6.3, "HSE06": 5.2, "DD-PBE0": 5.1, "HISS": 3.5, "HSE06, relaxed": 5.2}, "range_in_decades": 2.8, "H's_rate_over_D's": 1.0}, "250 °C": {"prefactor_THz": 10.0, "log10_of_the_rate_per_second": {"r²SCAN": 8.2, "HSE06": 7.4, "DD-PBE0": 7.3, "HISS": 6.2, "HSE06, relaxed": 7.4}, "range_in_decades": 2.0, "H's_rate_over_D's": 1.0}, "400 °C": {"prefactor_THz": 9.6, "log10_of_the_rate_per_second": {"r²SCAN": 9.2, "HSE06": 8.6, "DD-PBE0": 8.6, "HISS": 7.7, "HSE06, relaxed": 8.6}, "range_in_decades": 1.5, "H's_rate_over_D's": 1.0}}}, {"hop": "the proton moves to another O", "saddles_on_the_way": 4, "at_the_highest": "H turns on its O", "H_moves_Å": [4.18], "film's_change": {"furthest_move": "O by 1.52 Å", "move_over_0.5_Å": "9 O and 4 Sn", "bonds_broken": "2 Sn–O", "bonds_made": "6 Sn–O"}, "saddle": {"its_unstable_mode_moves_most": "H", "hydrogen": [{"nearest_O_Å": 0.963, "next_O_Å": 2.54, "between_those_O_Å": 3.25, "nearest_O's_metals": "Sn at 2.02 Å (6 O), Sn at 2.17 Å (6 O)", "Bader_charge_e": 0.59}], "atoms_within_3.5_Å_of_the_moving_H_xyz": "H 0.00 0.00 0.00; O 0.66 -0.67 -0.21; O -1.91 0.03 1.67; Sn -0.06 -2.32 -1.13; O 0.57 1.66 -1.99; O 0.19 2.66 0.51; Sn 1.78 -1.60 1.40; Sn -1.14 1.82 1.76; O -1.59 -2.49 0.17; O 0.23 -1.85 2.51; O 2.20 0.17 2.28; Sn -0.86 2.87 -1.33; O 2.77 1.90 0.20; Sn -1.71 -1.88 2.23; O -2.32 2.52 0.12", "imaginary_wavenumber_cm⁻¹": 411}, "end": {"hydrogen_is": "a hydroxyl", "hydrogen": [{"nearest_O_Å": 1.002, "next_O_Å": 1.71, "between_those_O_Å": 2.69, "nearest_O's_metals": "Sn at 2.03 Å (6 O), Sn at 2.23 Å (6 O)", "Bader_charge_e": 0.65}]}, "end_over_the_start_eV": {"r²SCAN": 0.05, "HSE06": 0.02, "DD-PBE0": 0.01, "HISS": -0.1, "HSE06, relaxed": 0.0}, "barrier_eV": {"r²SCAN": 0.7, "HSE06": 0.63, "DD-PBE0": 0.62, "HISS": 0.46, "HSE06, relaxed": 0.63}, "barrier's_range_across_methods": {"eV": 0.24, "percent_of_their_mean": 39}, "zero-point_change_eV": -0.01, "other_saddles_that_slow_it": [{"over_r²SCAN's_highest_eV": {"r²SCAN": -0.07, "HSE06": -0.05, "DD-PBE0": -0.04, "HISS": 0.07}, "imaginary_wavenumber_cm⁻¹": 377, "zero-point_change_eV": -0.01, "prefactor_THz": {"100 °C": 6.7, "250 °C": 6.8, "400 °C": 6.9}}, {"over_r²SCAN's_highest_eV": {"r²SCAN": -0.12, "HSE06": -0.07, "DD-PBE0": -0.06, "HISS": 0.1}, "imaginary_wavenumber_cm⁻¹": 564, "zero-point_change_eV": -0.11, "prefactor_THz": {"100 °C": 82.0, "250 °C": 33.0, "400 °C": 20.0}}, {"over_r²SCAN's_highest_eV": {"r²SCAN": -0.2, "HSE06": -0.05, "DD-PBE0": -0.03, "HISS": 0.24}, "imaginary_wavenumber_cm⁻¹": 66, "zero-point_change_eV": -0.03, "prefactor_THz": {"100 °C": 11.0, "250 °C": 10.0, "400 °C": 9.6}}], "rates": {"100 °C": {"prefactor_THz": 28.0, "log10_of_the_rate_per_second": {"r²SCAN": 3.8, "HSE06": 4.5, "DD-PBE0": 4.6, "HISS": 3.5, "HSE06, relaxed": 4.5}, "range_in_decades": 1.0, "H's_rate_over_D's": 1.4}, "250 °C": {"prefactor_THz": 30.0, "log10_of_the_rate_per_second": {"r²SCAN": 6.4, "HSE06": 6.8, "DD-PBE0": 6.8, "HISS": 6.2, "HSE06, relaxed": 6.8}, "range_in_decades": 0.6, "H's_rate_over_D's": 1.3}, "400 °C": {"prefactor_THz": 32.0, "log10_of_the_rate_per_second": {"r²SCAN": 7.8, "HSE06": 8.1, "DD-PBE0": 8.1, "HISS": 7.7, "HSE06, relaxed": 8.1}, "range_in_decades": 0.4, "H's_rate_over_D's": 1.3}}, "notes": ["Its rates, and H's over D's (in r²SCAN), count the other saddles given too, while the barrier and the prefactor beside them are those of r²SCAN's highest alone. A height over it is from single points at both saddles, as the search left them, with spin tested only at a narrow gap. Relaxed HSE06 takes HSE06's."]}, {"hop": "the proton moves to another O", "saddles_on_the_way": 5, "at_the_highest": "a rearrangement on the way", "H_moves_Å": [3.97], "film's_change": {"furthest_move": "Sn by 1.17 Å", "move_over_0.5_Å": "4 Sn and 12 O", "bonds_broken": "8 Sn–O", "bonds_made": "11 Sn–O"}, "saddle": {"its_unstable_mode_moves_most": "O", "hydrogen": [{"nearest_O_Å": 0.999, "next_O_Å": 1.65, "between_those_O_Å": 2.58, "nearest_O's_metals": "Sn at 2.02 Å (6 O), Sn at 2.08 Å (6 O)", "Bader_charge_e": 0.64}], "moving_O's_metals": "Sn at 1.98 Å (6 O), Sn at 2.01 Å (6 O)", "atoms_within_3.5_Å_of_the_moving_O_xyz": "O 0.00 0.00 0.00; Sn 0.41 1.48 1.26; Sn -0.55 -0.95 -1.68; O -0.56 0.21 2.64; O -2.20 -1.56 -0.63; O 0.77 -2.51 -0.90; O 1.09 -0.26 -2.62; O 2.01 0.43 2.01; O -2.67 1.08 -0.01; Sn -2.63 -0.73 1.16; O -1.00 2.88 0.71; O -0.48 2.40 -1.96; Sn 2.60 -1.11 -1.64; O 1.64 2.90 0.36; O -1.45 -2.39 1.87; O -1.75 0.14 -2.87; Sn 0.13 -3.26 0.96", "imaginary_wavenumber_cm⁻¹": 38}, "end": {"hydrogen_is": "a hydroxyl", "hydrogen": [{"nearest_O_Å": 1.004, "next_O_Å": 1.68, "between_those_O_Å": 2.63, "nearest_O's_metals": "Sn at 2.04 Å (6 O), Sn at 2.11 Å (6 O)", "Bader_charge_e": 0.64}]}, "end_over_the_start_eV": {"r²SCAN": 0.79, "HSE06": 0.98, "DD-PBE0": 0.99, "HISS": 1.18, "HSE06, relaxed": 0.98}, "barrier_eV": {"r²SCAN": 0.97, "HSE06": 1.1, "DD-PBE0": 1.1, "HISS": 1.21}, "barrier's_range_across_methods": {"eV": 0.24, "percent_of_their_mean": 22}, "zero-point_change_eV": -0.05, "other_saddles_that_slow_it": [{"over_r²SCAN's_highest_eV": {"r²SCAN": -0.07, "HSE06": -0.13, "DD-PBE0": -0.13, "HISS": -0.18}, "imaginary_wavenumber_cm⁻¹": 77, "zero-point_change_eV": -0.08, "prefactor_THz": {"100 °C": 21.0, "250 °C": 11.0, "400 °C": 7.7}}], "rates": {"100 °C": {"prefactor_THz": 22.0, "log10_of_the_rate_per_second": {"r²SCAN": 0.2, "HSE06": -1.5, "DD-PBE0": -1.6, "HISS": -3.0}, "range_in_decades": 3.2, "H's_rate_over_D's": 1.1}, "250 °C": {"prefactor_THz": 18.0, "log10_of_the_rate_per_second": {"r²SCAN": 3.8, "HSE06": 2.7, "DD-PBE0": 2.6, "HISS": 1.5}, "range_in_decades": 2.2, "H's_rate_over_D's": 1.2}, "400 °C": {"prefactor_THz": 16.0, "log10_of_the_rate_per_second": {"r²SCAN": 5.7, "HSE06": 4.9, "DD-PBE0": 4.8, "HISS": 4.1}, "range_in_decades": 1.7, "H's_rate_over_D's": 1.2}}, "notes": ["At the saddle, a run in relaxed HSE06 failed.", "In HISS there is little or no barrier back, so the end wouldn't last.", "Its rates, and H's over D's (in r²SCAN), count the other saddle given too, while the barrier and the prefactor beside them are those of r²SCAN's highest alone. A height over it is from single points at both saddles, as the search left them, with spin tested only at a narrow gap."]}], "notes": ["The search ended while the defect was still finding lower forms, so few of this one's hops were tried."]}, {"charge": "−1", "start": {"hydrogen_is": "a hydroxyl", "hydrogen": [{"nearest_O_Å": 0.994, "next_O_Å": 2.65, "between_those_O_Å": 3.02, "nearest_O's_metals": "Sn at 2.12 Å (6 O), Sn at 2.13 Å (6 O)", "Bader_charge_e": 0.48}], "trapped_electrons": {"of_the_highest_filled_level": "Sn with 5 O has 21% (and gains 0.82 e)"}}, "search": "43 relaxations at neighbouring places, 17 NEBs and 20 saddles", "ionising": "It can give electrons to the conduction band. In r²SCAN the lowest such way found has its top 0.03 eV over the start. That is only an upper bound, and has no rate, since the band lies well over its true edge at this k-point. That way is lower than any hop that was found at this charge, so in r²SCAN it would probably ionise first.", "hops": [{"hop": "from a hydroxyl to H on metal", "saddles_on_the_way": 2, "H_moves_Å": [2.59], "film's_change": {"furthest_move": "O by 0.78 Å", "move_over_0.5_Å": "3 O", "bonds_broken": "4 Sn–O"}, "saddle": {"its_unstable_mode_moves_most": "H", "hydrogen": [{"nearest_O_Å": 2.143, "its_metals": "Sn at 1.75 Å (5 O), Sn at 2.16 Å (5 O)", "Bader_charge_e": -0.37}], "atoms_within_3.5_Å_of_the_moving_H_xyz": "H 0.00 0.00 0.00; Sn 1.73 -0.17 0.15; O -0.39 -1.83 -1.04; Sn -0.62 1.27 -1.64; O -1.16 1.85 0.32; O -1.34 -0.77 1.73; O 1.46 1.28 -1.28; O 1.43 -1.70 1.55; O 1.46 0.85 2.19; Sn -1.83 -2.20 0.22; Sn 0.29 -0.59 2.91; Sn -2.59 0.80 1.29; O 2.31 -1.45 -1.28; O -3.09 -0.63 -0.11", "imaginary_wavenumber_cm⁻¹": 169}, "end": {"hydrogen_is": "H on metal", "hydrogen": [{"nearest_O_Å": 2.105, "its_metals": "Sn at 1.68 Å (5 O)", "Bader_charge_e": -0.31}]}, "end_over_the_start_eV": {"r²SCAN": 0.89, "HSE06": 0.84, "DD-PBE0": 0.79, "HISS": 0.46, "HSE06, relaxed": 0.83}, "barrier_eV": {"r²SCAN": 1.13, "HSE06": 1.21, "DD-PBE0": 1.17, "HISS": 1.02, "HSE06, relaxed": 1.22}, "barrier's_range_across_methods": {"eV": 0.2, "percent_of_their_mean": 17}, "zero-point_change_eV": -0.07, "rates": {"100 °C": {"prefactor_THz": 34.0, "log10_of_the_rate_per_second": {"DD-PBE0": -2.3, "HISS": -0.2, "HSE06, relaxed": -2.9}, "range_in_decades": 2.7, "H's_rate_over_D's": 2.2}, "250 °C": {"prefactor_THz": 18.0, "log10_of_the_rate_per_second": {"DD-PBE0": 1.9, "HISS": 3.5, "HSE06, relaxed": 1.5}, "range_in_decades": 1.9, "H's_rate_over_D's": 1.7}, "400 °C": {"prefactor_THz": 13.0, "log10_of_the_rate_per_second": {"DD-PBE0": 4.3, "HISS": 5.5, "HSE06, relaxed": 4.0}, "range_in_decades": 1.5, "H's_rate_over_D's": 1.5}}}, {"hop": "the proton moves to another O", "saddles_on_the_way": 2, "H_moves_Å": [3.14], "film's_change": {"furthest_move": "Sn by 0.51 Å", "move_over_0.5_Å": "1 Sn", "bonds_broken": "2 Sn–O"}, "saddle": {"its_unstable_mode_moves_most": "H", "hydrogen": [{"nearest_O_Å": 1.558, "its_metals": "Sn at 1.71 Å (4 O)", "Bader_charge_e": -0.09}], "atoms_within_3.5_Å_of_the_moving_H_xyz": "H 0.00 0.00 0.00; O 0.25 0.45 1.47; Sn 0.12 0.13 -1.70; Sn -1.65 -0.23 1.66; O 2.29 0.12 -1.05; O -2.16 -1.56 0.09; O 0.32 2.16 -1.55; O 0.58 -2.56 -0.87; O -0.53 -1.94 1.98; O -1.70 -0.30 -2.57; Sn 2.89 -1.12 0.35; Sn 0.81 2.41 1.96; Sn -0.89 -3.13 0.34; O -2.94 1.13 0.93; O 2.20 2.41 0.57; O 2.56 -0.15 2.31; Sn 1.14 -1.40 2.99", "imaginary_wavenumber_cm⁻¹": 432}, "end": {"hydrogen_is": "a hydroxyl", "hydrogen": [{"nearest_O_Å": 0.968, "next_O_Å": 2.14, "between_those_O_Å": 3.11, "nearest_O's_metals": "Sn at 2.09 Å (5 O), Sn at 2.10 Å (6 O)", "Bader_charge_e": 0.59}], "trapped_electrons": {"of_the_highest_filled_level": "Sn with 4 O has 29% (and gains 0.88 e)"}}, "end_over_the_start_eV": {"r²SCAN": 0.0, "HSE06": -0.06, "DD-PBE0": -0.08, "HISS": -0.14, "HSE06, relaxed": -0.07}, "barrier_eV": {"r²SCAN": 1.14, "HSE06": 1.15, "DD-PBE0": 1.12, "HISS": 0.98, "HSE06, relaxed": 1.17}, "barrier's_range_across_methods": {"eV": 0.19, "percent_of_their_mean": 17}, "zero-point_change_eV": -0.08, "rates": {"100 °C": {"prefactor_THz": 35.0, "log10_of_the_rate_per_second": {"DD-PBE0": -1.6, "HISS": 0.3, "HSE06, relaxed": -2.2}, "range_in_decades": 2.5, "H's_rate_over_D's": 3.0}, "250 °C": {"prefactor_THz": 16.0, "log10_of_the_rate_per_second": {"DD-PBE0": 2.4, "HISS": 3.8, "HSE06, relaxed": 2.0}, "range_in_decades": 1.8, "H's_rate_over_D's": 2.2}, "400 °C": {"prefactor_THz": 11.0, "log10_of_the_rate_per_second": {"DD-PBE0": 4.6, "HISS": 5.7, "HSE06, relaxed": 4.3}, "range_in_decades": 1.4, "H's_rate_over_D's": 1.9}}, "notes": ["At the end, in r²SCAN and HSE06, the highest filled level lies over the conduction edge or within 0.3 eV of it, so in a larger cell the band may take its electrons."]}], "notes": ["At the start, in r²SCAN and HSE06, the highest filled level lies over the conduction edge or within 0.3 eV of it, so in a larger cell the band may take its electrons."]}], "note_on_the_runs": "A run of rough relaxations has up to four, with the time of all and the steps of the longest.", "run_times": ["rough r²SCAN relaxations of a search, in our DFT code, 17 runs (157 atoms): 226 to 1,615 s each on 4 vCPUs (AMD EPYC, Intel Xeon).", "rough r²SCAN bands, with their saddles and descents, in our DFT code, 59 runs (157 atoms): 236 to 6,307 s each on 4 vCPUs (AMD EPYC, Intel Xeon).", "r²SCAN saddle search and single point, in our DFT code, 6 runs (157 atoms): 144 to 672 s each on 8 vCPUs (AMD EPYC, Intel Xeon).", "single points in HSE06, DD-PBE0, HISS, with the search for lower states, in our DFT code, 10 runs (157 atoms): 37 to 58 s each on one H100.", "HSE06 saddle search and single point, in our DFT code, 4 runs (157 atoms): 26 to 38 s each on one H100.", "r²SCAN relaxation and single point, in our DFT code, 5 runs (157 atoms): 124 to 602 s each on 8 vCPUs (AMD EPYC, Intel Xeon).", "HSE06 relaxation and single point, in our DFT code, 5 runs (157 atoms): 23 to 33 s each on one H100.", "the whole cell's rough r²SCAN force constants, by finite differences, in our DFT code, 13 runs (157 atoms): 137 to 195 s each on one H100.", "single points in r²SCAN, HSE06, DD-PBE0, HISS, with the search for lower states, in our DFT code, 9 runs (157 atoms): 36 to 69 s each on one H100."]}